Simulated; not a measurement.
{"formula": "VF4", "space_group": "Pnnm", "property": "Bader charges", "method": {"name": "r²SCAN+U+rVV10 (U = 1 eV on V), with Bader's analysis of the density", "program": "our DFT code", "known_error": "In our tests on over 100 crystals, our DFT code's and VASP's mean charges of an element differed by 0.01 e in the median, and by about 0.3 e at most, in perchlorates, where our DFT code's match a calculation with all the electrons."}, "notes": ["Sites are numbered by element in the order of the structure's list, and are given only where an element's atoms differ by 0.05 e or more.", "A Bader charge is not an oxidation state: in a salt it's usually smaller, and in an alloy it also counts how the atoms share the space.", "Our own script averages the atoms' charges, and gives any maximum of the density on a bond between two like atoms of a non-metal or metalloid to those atoms.", "The remaining notes are on the crystal's structure and ground state.", "In our tests on five chlorides and bromides, the gap in r²SCAN with a U was up to 1.5 eV too narrow. We have tested no fluoride, whose gap may be several eV too narrow.", "r²SCAN+U+rVV10 can choose the wrong magnetic order, or give one to a crystal that really has none.", "A U can give moments to a compound with one d electron that really has none, as it does the metal SrVO₃, and VO₂, whose ions really pair.", "With a U, an order of the d orbitals can distort a crystal far more than it really does."], "structure": {"cell": {"a": 7.702, "b": 8.989, "c": 3.832}, "sites": [["V", "4g", 0.2025, 0.0291, 0], ["F", "4g", 0.0267, 0.8731, 0], ["F", "4g", 0.2903, 0.2037, 0], ["F", "4g", 0.3056, 0.5285, 0], ["F", "4g", 0.36, 0.8936, 0]], "relaxed_in": "r²SCAN+U+rVV10 (U = 1 eV on V)", "starting_structure": "a calculated one from the Materials Project"}, "values": {"mean_charges_e": {"V": 2.43, "F": -0.61}, "charges_of_unlike_sites_e": {"F1": -0.67, "F2": -0.53, "F3": -0.69, "F4": -0.54}, "mean_basin_volumes_Å3": {"V": 6.7, "F": 14.3}}, "ground_state": {"method": "r²SCAN+U+rVV10", "program": "our DFT code", "energy_above_hull_meV_per_atom": 26, "magnetic_order": "antiferromagnetic"}, "notes_on_the_results": {"notes": ["The basins leave out 3% of the cell, where the density is under 0.001 electrons per bohr³.", "The remaining notes are on the crystal's structure and ground state.", "The crystal's relaxation began in space group Pnma with 40 atoms in the primitive cell, and ended within 0.03 Å of the higher symmetry of space group Pnnm.", "The crystal lies 26 meV per atom above another structure of this formula, a measured one (COD 1539645) in space group P2_1/c."]}, "run_times": {"this_property": ["Our DFT code, r²SCAN+U+rVV10 single point with Bader charges (40 atoms, 80 k-points, spin-polarised): 2.3 min on 16 vCPUs (AMD EPYC)."]}}